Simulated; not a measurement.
{"formula": "LaFeRhGe2", "space_group": "I-4m2", "property": "surface energy and work function", "of": {"face": "(0 0 1)", "terminations": ["Ge, with FeRh at 1.31 Å beneath it as cut", "La, with Ge at 1.34 Å beneath it as cut"]}, "method": {"name": "r²SCAN on a slab", "program": "dft", "known_error": "In our r²SCAN tests on four faces of Fe and Ni, work functions were 0.25 to 1.0 eV too low, and Fe's mean surface energy matched measurement; other magnets' are untested."}, "notes": ["The slab was started in the crystal's magnetic order, and no other was tried at the face.", "The surface stress is rough: in our test on one face of a metal, it went from 0.8 to 1.9 N/m with the mesh and the thickness.", "The moments are sizes, for each element's outermost atoms, however deep those lie. Each is within a sphere whose radius is about 0.4 of its atom's shortest bond, so a change in that bond at the face changes the value by that alone.", "The cut breaks 22.8 La–Ge (3.24 to 3.26 Å), 11.4 La–Fe (3.38 Å), 11.4 La–Rh (3.38 Å) and 5.7 Ge–Ge (2.69 Å) bonds per nm², for the two new faces together.", "The slab's two sides differ, so its energy and stress are their means, and any pair of numbers is in the order of the terminations.", "The slab is bare and stoichiometric. A learned potential (PET-OMat) chose its cut and starting positions, from which r²SCAN relaxed it, with its middle held. A reconstruction may have been missed, and no other thickness was tried.", "The remaining notes are on the crystal's structure and ground state.", "r²SCAN puts the magnetic metals Cr, Fe and Co too low in energy beside many of their compounds, so one that has been made can seem unstable, most of all where that element is among its competing phases.", "r²SCAN can give a metal moments that are too large, or that the real one lacks, and can choose the wrong order."], "caution": "The crystal's structure or ground state is in some doubt; see the notes after the results.", "structure": {"cell": {"a": 4.187, "c": 10.605}, "sites": [["La", "2a", 0, 0, 0], ["Fe", "2c", 0, 0.5, 0.25], ["Rh", "2d", 0, 0.5, 0.75], ["Ge", "4e", 0, 0, 0.3732]], "relaxed_in": "r²SCAN", "starting_structure": "a calculated one, made by putting other elements into a structure from the Materials Project or the Crystallography Open Database and relaxing it with the learned potential PET-OMat", "slab": {"atoms": 20, "thickness_A": 10.6, "surface_cell": {"a": 5.94, "b": 5.9, "gamma": 90.0}}}, "values": {"mean_surface_energy_J_per_m2": 1.29, "work_function_eV": [4.89, 2.3], "mean_tensile_surface_stress_averaged_over_directions_N_per_m": -0.3, "outer_atoms_move_out_from_slab_middle_A": [{"Ge": -0.25}, {"La": -0.34}], "moment_within_spheres_of_topmost_atoms_μB": [{"Fe": 2.38}, {"Fe": 2.75}], "their_moment_within_spheres_in_the_crystal_μB": [{"Fe": 2.9}, {"Fe": 2.9}]}, "ground_state": {"method": "r²SCAN", "program": "dft", "energy_above_hull_meV_per_atom": 60, "magnetic_order": "antiferromagnetic"}, "notes_on_the_results": {"notes": ["Another cut of this face gives 1.28 J/m².", "The remaining notes are on the crystal's structure and ground state.", "In its magnetic order, a distortion strains the crystal by up to 0.3%, which is averaged out in the structure that is given."]}, "run_times": {"this_property": ["The learned potential PET-OMat, first guess at the structure, which DFT may not use (10 atoms): 10 s on 4 vCPUs (AMD EPYC).", "The learned potential PET-OMat, screening and relaxations of candidate slabs, 3 runs (at most 96 atoms): from 75 s (1 face) to 3.2 min (12 faces) on 16 vCPUs (AMD EPYC), summing to 7.1 min.", "r²SCAN relaxation in a fixed cell, 6 runs (spin-polarised, cell with vacuum): from 1.8 min (20 atoms, 49 k-points, 4 steps) to 18 min (60 atoms, 20 k-points, 7 steps) on 16 vCPUs, summing to 38 min.", "r²SCAN single point, 10 runs (spin-polarised): from 49 s (20 atoms, 100 k-points, cell with vacuum) to 13 min (60 atoms, 35 k-points, cell with vacuum) on 16 vCPUs, summing to 38 min.", "Together these used 22 vCPU-hours.", "These runs were for 6 cuts of its faces together."]}}